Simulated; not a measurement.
{"formula": "CdF2", "space_group": "Fm-3m", "property": "the electronic and static permittivities, Born charges and optical vibrations at Γ", "method": {"name": "the dielectric response, starting from the crystal as relaxed in r²SCANh", "program": "our DFT code", "run_in": "r²SCANh", "as_run": ["Our DFT code calculated the response to a field and the vibrations at Γ by perturbation theory in r²SCANh, for the relaxed crystal."], "by_quantity": ["birefringence: r²SCANh, of the electrons alone, at long wavelengths; in size", "refractive index: r²SCANh, of the electrons alone, at long wavelengths"], "in_general": "Perturbation theory gives the electronic permittivity and, except in most magnets, the Born charges. Where it can't take the ground state's functional, another stands in. Harmonic vibrations give the ions' part. Against measurements, r²SCAN's electronic permittivity was typically 5% off (HSE06's 2%), at worst 31% high or 66% low, and the top frequency 3%. Across 120 crystals, r²SCAN's static permittivity was typically 4% off below 20, and 21% above. Our DFT code gives the electrons' response and force constants. A repeat uses VASP. Our own scripts take slopes where runs give only forces or Berry phases, impose symmetry and sum rules, find the modes, and apply Gonze and Lee's formulas."}, "notes": ["Our DFT code calculated the response to a field and the vibrations at Γ by perturbation theory in r²SCANh, for the relaxed crystal."], "values": {"electronic_permittivity": 2.54, "static_permittivity": 7.8, "refractive_index": 1.594, "birefringence": 0, "lowest_optical_vibration_at_Γ_in_cm⁻¹": 225, "highest_vibration_at_Γ_without_the_longitudinal_shift_in_cm⁻¹": 316, "highest_vibration_at_Γ_with_the_longitudinal_shift_in_cm⁻¹": 394}, "structure": {"cell": {"a": 5.376}, "sites": [["Cd", "4a", 0, 0, 0], ["F", "8c", 0.25, 0.25, 0.25]], "relaxed_in": "r²SCANh", "starting_structure": "a measured one from the Crystallography Open Database"}, "notes_on_the_results": {"notes": ["Electronic permittivity ε∞, with the ions held: 2.54. Well below the gap and above the vibrations, the mean gives a refractive index of 1.594.", "Born charges in e, as means over directions: Cd +2.44, F −1.22.", "Static permittivity, with the ions free and the cell held: 7.77. The ions' part comes from the vibration at 225 cm⁻¹, whose kinetic energy is 75% F and 25% Cd.", "Optical vibrations at Γ, without the longitudinal shift, in cm⁻¹: 225* (×3), 316 (×3). Those marked * are infrared-active. The lowest one's kinetic energy is 75% F and 25% Cd, and the highest one's 100% F. With the field that a long polar wave brings, the highest frequency in any direction is 394 cm⁻¹, and that vibration's kinetic energy is 75% F and 25% Cd."]}, "run_times": {"this_calculation": ["Our DFT code, r²SCANh DFPT Γ-point phonons with their ground state (3 atoms, 6×6×6 k-mesh): 47 s on 16 vCPUs (Intel Xeon).", "Our DFT code, r²SCANh single point (3 atoms, 4×4×4 k-mesh): 4 s on 16 vCPUs (Intel Xeon).", "Our DFT code, r²SCANh DFPT permittivity and Born charges with their ground state (3 atoms, 4×4×4 k-mesh): 10 s on 16 vCPUs (Intel Xeon).", "Together these used 16 vCPU-minutes."]}}